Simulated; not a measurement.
{"subject": "Diffusion of Te along the coincidence interface of Ir(111) with O-terminated α-quartz SiO2(0001)", "series": ["Solutes and the host's own atoms diffusing along the coincidence interface of Ir(111) with O-terminated α-quartz SiO2(0001), in which the moving element changes", "Diffusion of Te along interfaces of Ir (fcc), in which the liner or cap changes"], "method": "Plane-wave PAW r²SCAN, at a cutoff of 570 eV, with no spin–orbit coupling, zero-point energy, tunnelling or entropy. The periodic cell has 146 sites and one defect, 9.8 Å from its images. Its size is fixed, as are the atoms at its second interface, 12.7 Å away through the Ir and 11.2 Å on the other side. The perfect crystal's cell has 108 sites, and meshes that are about as dense. A learned potential proposed the defect's forms and the hops between them, some of several atoms at once, from 4.5 Å into the Ir, where heights are negative, to 1.0 Å beyond the interface. The guest wasn't tried on the sites of the SiO2 or inside that, where it may lie lower. An optimiser of ours then relaxed on r²SCAN's forces the forms that might be lowest, and the forms and saddles of the lowest routes, aiming at 0.03 eV/Å, on 6 k-points and with a Gaussian smearing of 0.25 eV. Those runs had no spin. It passed by those of the host's hops that the potential, corrected by the case's DFT results, put about 0.3 eV or more under their route's top. For some lesser hop it found only a path that stays under the route's top, and no saddle. Hops in which atoms pass from site to site in a ring round the cell were left out. Each relaxed hop was traced from end to end, in steps that move no atom by more than about 1 Å, so a short one may have no points but its ends and its top. No frequencies were calculated. Each energy is a single point on 31 k-points, with a search for lower electronic states, extrapolated from a smearing of 0.15 eV. There the program solves a few k-points and interpolates to the rest, and the search's trials take a coarser mesh. The other methods are such single points on r²SCAN's deciding structures, on 31 k-points, scaled to their own volume of Ir: PBEsol (510 eV, lengths × 0.9959) and RPBE (510 eV, lengths × 1.011). Lengths, charges and moments are r²SCAN's. A route is a chain of hops that carries Te on without end, at least partly along the named direction, and its migration barrier is its highest point over that defect's lowest form. A guest and its vacancy or extra atom travel together, within about half the cell's width, so routes on which they part are left out. Each activation energy counts from the lowest state in its own cell, so where the interface binds the mover it can have a higher one than the crystal and still carry more. An activation energy adds the cost of forming that defect from the lowest state of Te in the same cell, with the host's atoms taken from or given to the perfect crystal.", "known_errors": "In random cases without a gap, a second search, twice as hard and on another potential, changed the easiest direction's value by 0.03 eV on average (2% of the mean value), and by over 0.1 eV in 4 of 32, and the other direction's by 0.02 eV on average (1% of the mean value), and by over 0.1 eV in 3 of 32. In tests, mostly of metals' grain boundaries, a new search in a cell of about twice the area changed the easiest direction's value by 0.15 eV on average (8% of the mean value), and by over 0.1 eV in 7 of 12, and the other direction's by 0.13 eV on average (6% of the mean value), and by over 0.1 eV in 3 of 11. One ordered boundary or interface at 0 K isn't a real one, which is more disordered and has many routes.", "lab_check": "This sort missed its lab check, of activation energies along wires' interfaces. Differences between liners or caps were off by 0.39 eV, or 128% of their measured size. Real liners and caps are often amorphous, and ours are crystals.", "clean_interface": {"method": "r²SCAN", "surface_cells_of_wire_and_partner": [13, 4], "angle_between_their_shortest_lattice_vectors_deg": 13.9, "wire_strain_percent": 0, "partner_principal_strains_percent": [-0.4, -0.4], "wire_thickness_A": 12.7, "partner_thickness_A": 11.1, "wire_atoms_in_a_full_layer": 13, "wire_atoms_added_at_the_interface": 0, "wires_outer_layers": [{"atoms": 13, "spacing_from_the_partners_first_layer_A": 1.86}], "pairs_across_the_interface": {"Ir-O": {"shortest_A": 1.94, "within_2.48_A": {"pairs_per_nm2": 14.4, "mean_A": 2.1}}, "Ir-Si": {"shortest_A": 3.01, "within_3.02_A": {"pairs_per_nm2": 1.2, "mean_A": 3.01}}}, "work_of_parting_one_layer_within_the_wire_J_m2": 5.17, "partner": "Every layer of it has distorted, by 0.25 to 0.74 Å.", "found_by": "learned potentials' searches over translations and the number of the wire's atoms, with the lowest forms relaxed in r²SCAN. The orientation and termination were chosen, and the interface was kept sharp."}, "doubts": ["Some of these results are doubtful; see the notes after them."], "in_the_perfect_crystal": [{"defect": "Te on a site", "searched": {"PET-MAD": {"starts": 5, "forms": 1}, "r²SCAN": {"forms": 1}}, "forms": [{"form": "A", "Te": {"neighbours_A": {"Ir": [2.76, 2.76, 2.77, 2.77, 2.77, 2.77, 2.77, 2.77, 2.77, 2.77, 2.77, 2.77]}, "next_atom_beyond_those_A": 3.84, "Voronoi_volume_A3": 15.0, "from_the_nearest_Ir_site_A": 0.0, "Bader_charge_e": 0.73}, "over_the_lowest_form_eV": {"r²SCAN": 0.0}}], "lowest_form_over_the_lowest_state_of_Te_here_eV": {"r²SCAN": 0.0, "PBEsol": 0.0, "RPBE": 0.0}}, {"defect": "Te in place of Ir, with one Ir vacancy", "searched": {"PET-MAD": {"starts": 20, "forms": 4, "paths": 8}, "r²SCAN": {"forms": 2, "paths": 2, "further_tops_looked_at": 1}}, "forms": [{"form": "A", "Te": {"neighbours_A": {"Ir": [2.65, 2.66, 2.66, 2.66, 2.78, 2.78, 2.88, 2.88, 2.88, 2.88, 2.99]}, "next_atom_beyond_those_A": 3.65, "Voronoi_volume_A3": 16.6, "from_the_nearest_Ir_site_A": 0.25, "Bader_charge_e": 0.69}, "emptiest_Ir_site_before_it_was_emptied": {"neighbours_A": {"Ir": [2.72, 2.72, 2.72, 2.72, 2.72, 2.72, 2.72, 2.72, 2.72, 2.72, 2.72, 2.72]}, "next_atom_beyond_those_A": 3.84, "Voronoi_volume_A3": 14.2}, "nearest_atom_to_that_site_now_A": 2.47, "Te_to_that_A": 2.47, "over_the_lowest_form_eV": {"r²SCAN": 0.0}}, {"form": "B", "Te": {"neighbours_A": {"Ir": [2.75, 2.76, 2.76, 2.76, 2.76, 2.77, 2.77, 2.77, 2.77, 2.77, 2.8, 2.8]}, "next_atom_beyond_those_A": 3.83, "Voronoi_volume_A3": 15.0, "from_the_nearest_Ir_site_A": 0.01, "Bader_charge_e": 0.7}, "emptiest_Ir_site_before_it_was_emptied": {"neighbours_A": {"Ir": [2.72, 2.72, 2.72, 2.72, 2.72, 2.72, 2.72, 2.72, 2.72, 2.72, 2.72, 2.72]}, "next_atom_beyond_those_A": 3.84, "Voronoi_volume_A3": 14.2}, "nearest_atom_to_that_site_now_A": 2.64, "Te_to_that_A": 4.7, "over_the_lowest_form_eV": {"r²SCAN": 0.79}}], "lowest_form_over_the_lowest_state_of_Te_here_eV": {"r²SCAN": 0.82, "PBEsol": 1.07, "RPBE": 0.8}, "main_hops": [{"hop": 1, "between_forms": ["A", "A"], "atoms_that_move_A": [["Te", 2.21]], "Te_at_the_top": {"neighbours_A": {"Ir": [2.48, 2.48, 2.48, 2.48]}, "next_atom_beyond_those_A": 3.04, "Voronoi_volume_A3": 18.4, "Bader_charge_e": 0.76}, "top_over_its_two_ends_eV": {"r²SCAN": [0.71, 0.71]}, "top_over_the_lowest_form_eV": {"r²SCAN": 0.71}}, {"hop": 2, "between_forms": ["A", "B"], "atoms_that_move_A": [["Ir", 2.6]], "Ir_at_the_top": {"neighbours_A": {"Ir": [2.48, 2.49, 2.49, 2.51, 2.84, 2.91, 2.92, 2.99]}, "next_atom_beyond_those_A": 3.41, "Voronoi_volume_A3": 17.7, "Bader_charge_e": 0.06}, "top_over_its_two_ends_eV": {"r²SCAN": [2.74, 1.95]}, "top_over_the_lowest_form_eV": {"r²SCAN": 2.74}}], "lowest_route_in_any_direction": {"hops_in_a_repeat": 7, "repeat_A": 2.72, "highest_hop": 2, "migration_barrier_eV": {"r²SCAN": 2.74, "PBEsol": 2.85, "RPBE": 2.55}}}, {"defect": "Te as an interstitial, or on a site beside an interstitial Ir atom", "not_calculated": "The learned potential put this defect's forms, and any routes that it found, over 1 eV above another's."}], "at_the_interface": [{"defect": "Te on a site", "searched": {"PET-MAD": {"starts": 42, "forms": 26}, "r²SCAN": {"forms": 3}}, "forms": [{"form": "A", "Te": {"height_A": -0.75, "neighbours_A": {"Ir": [2.7, 2.72, 2.77, 2.81, 2.81, 2.83, 2.86, 2.93, 2.95], "O": [2.99, 3.22, 3.28, 3.3, 3.42], "Si": [3.45]}, "next_atom_beyond_those_A": 3.82, "Voronoi_volume_A3": 17.6, "from_the_nearest_Ir_site_A": 0.26, "Bader_charge_e": 0.59}, "over_the_lowest_form_eV": {"r²SCAN": 0.0}}, {"form": "B", "Te": {"height_A": -0.74, "neighbours_A": {"Ir": [2.72, 2.73, 2.73, 2.8, 2.81, 2.81, 2.91, 2.92, 2.96], "O": [3.02, 3.2, 3.28, 3.34, 3.4], "Si": [3.46]}, "next_atom_beyond_those_A": 3.85, "Voronoi_volume_A3": 17.6, "from_the_nearest_Ir_site_A": 0.25, "Bader_charge_e": 0.59}, "over_the_lowest_form_eV": {"r²SCAN": 0.1}}]}, {"defect": "Te in place of Ir, with one Ir vacancy", "searched": {"PET-MAD": {"starts": 292, "forms": 293, "paths": 337}, "r²SCAN": {"forms": 32, "paths": 14, "further_tops_looked_at": 25}}, "forms": [{"form": "A", "Te": {"height_A": -0.83, "neighbours_A": {"Ir": [2.68, 2.7, 2.75, 2.78, 2.88, 2.89, 2.91, 2.96], "O": [2.98]}, "next_atom_beyond_those_A": 3.29, "Voronoi_volume_A3": 19.0, "from_the_nearest_Ir_site_A": 0.21, "Bader_charge_e": 0.54}, "emptiest_Ir_site_before_it_was_emptied": {"height_A": -1.0, "neighbours_A": {"O": [2.06]}, "next_atom_beyond_those_A": 2.62, "Voronoi_volume_A3": 13.9}, "nearest_atom_to_that_site_now_A": 2.03, "Te_to_that_A": 2.56, "over_the_lowest_form_eV": {"r²SCAN": 0.0}}, {"form": "B", "Te": {"height_A": -0.78, "neighbours_A": {"Ir": [2.73, 2.75, 2.76, 2.79, 2.82, 2.84, 2.86, 2.93], "O": [2.96, 3.1, 3.2, 3.22], "Si": [3.36]}, "next_atom_beyond_those_A": 3.48, "Voronoi_volume_A3": 19.0, "from_the_nearest_Ir_site_A": 0.34, "Bader_charge_e": 0.61}, "emptiest_Ir_site_before_it_was_emptied": {"height_A": -0.97, "neighbours_A": {"O": [2.32, 2.9], "Ir": [2.63, 2.65, 2.65, 2.71, 2.71, 2.72, 2.72, 2.73, 2.8]}, "next_atom_beyond_those_A": 3.37, "Voronoi_volume_A3": 14.7}, "nearest_atom_to_that_site_now_A": 2.52, "Te_to_that_A": 2.52, "host_atoms_well_off_their_sites": 1, "over_the_lowest_form_eV": {"r²SCAN": 0.72}}, {"form": "C", "Te": {"height_A": -0.78, "neighbours_A": {"O": [2.37], "Ir": [2.68, 2.74, 2.75, 2.77, 2.78, 2.8, 2.87, 2.95]}, "next_atom_beyond_those_A": 3.18, "Voronoi_volume_A3": 17.0, "from_the_nearest_Ir_site_A": 0.21, "Bader_charge_e": 0.79}, "emptiest_Ir_site_before_it_was_emptied": {"height_A": -1.0, "neighbours_A": {"O": [2.06]}, "next_atom_beyond_those_A": 2.62, "Voronoi_volume_A3": 13.9}, "nearest_atom_to_that_site_now_A": 2.12, "Te_to_that_A": 2.85, "host_atoms_well_off_their_sites": 1, "over_the_lowest_form_eV": {"r²SCAN": 1.24}}, {"form": "D", "Te": {"height_A": -0.76, "neighbours_A": {"O": [1.99]}, "next_atom_beyond_those_A": 2.69, "Voronoi_volume_A3": 16.0, "from_the_nearest_Ir_site_A": 0.25, "Bader_charge_e": 1.0}, "emptiest_Ir_site_before_it_was_emptied": {"height_A": -0.96, "neighbours_A": {"O": [2.18]}, "next_atom_beyond_those_A": 2.65, "Voronoi_volume_A3": 14.3}, "nearest_atom_to_that_site_now_A": 2.44, "Te_to_that_A": 2.68, "over_the_lowest_form_eV": {"r²SCAN": 1.69}}, {"form": "E", "Te": {"height_A": -0.79, "neighbours_A": {"Ir": [2.72, 2.73, 2.73, 2.77, 2.78, 2.79, 2.8, 2.87], "O": [2.81, 2.97, 3.19, 3.22], "Si": [3.22]}, "next_atom_beyond_those_A": 3.58, "Voronoi_volume_A3": 17.3, "from_the_nearest_Ir_site_A": 0.22, "Bader_charge_e": 0.66}, "emptiest_Ir_site_before_it_was_emptied": {"height_A": -0.97, "neighbours_A": {"O": [2.09]}, "next_atom_beyond_those_A": 2.63, "Voronoi_volume_A3": 14.1}, "nearest_atom_to_that_site_now_A": 2.0, "Te_to_that_A": 2.87, "host_atoms_well_off_their_sites": 1, "over_the_lowest_form_eV": {"r²SCAN": 1.73}}], "lowest_form_over_the_lowest_state_of_Te_here_eV": {"PBEsol": 0.0, "RPBE": 0.0}, "main_hops": [{"hop": 1, "between_forms": ["D", "E"], "atoms_that_move_A": [["Te", 2.77]], "Te_at_the_top": {"height_A": -0.76, "neighbours_A": {"O": [1.95]}, "next_atom_beyond_those_A": 2.44, "Voronoi_volume_A3": 18.2, "Bader_charge_e": 1.12}, "top_over_its_two_ends_eV": {"r²SCAN": [0.91, 0.87]}, "top_over_the_lowest_form_eV": {"r²SCAN": 2.6}}, {"hop": 2, "between_forms": ["one that isn't listed", "D"], "atoms_that_move_A": [["Ir", 2.79]], "Ir_at_the_top": {"height_A": -0.99, "neighbours_A": {"O": [1.98]}, "next_atom_beyond_those_A": 2.54, "Voronoi_volume_A3": 17.2, "Bader_charge_e": 0.28}, "top_over_the_lowest_form_eV": {"r²SCAN": 2.8}}, {"hop": 3, "between_forms": ["one that isn't listed", "one that isn't listed"], "atoms_that_move_A": [["Ir", 2.87], ["O", 0.95], ["O", 0.92], ["Si", 0.81]], "Ir_at_the_top": {"height_A": -1.11, "neighbours_A": {"O": [2.05], "Ir": [2.45, 2.53, 2.56, 2.73, 2.83], "Te": [2.64]}, "next_atom_beyond_those_A": 3.26, "Voronoi_volume_A3": 16.3, "Bader_charge_e": 0.2}, "top_over_the_lowest_form_eV": {"r²SCAN": 2.82}}, {"hop": 4, "between_forms": ["C", "B"], "atoms_that_move_A": [["Ir", 2.56], ["O", 0.95], ["O", 0.92]], "Ir_at_the_top": {"height_A": -1.0, "neighbours_A": {"O": [1.95]}, "next_atom_beyond_those_A": 2.39, "Voronoi_volume_A3": 17.4, "Bader_charge_e": 0.35}, "top_over_its_two_ends_eV": {"r²SCAN": [1.6, 2.12]}, "top_over_the_lowest_form_eV": {"r²SCAN": 2.84}}], "lowest_route_along_[-101]": {"highest_hop": 4, "migration_barrier_eV": {"r²SCAN": 2.84, "PBEsol": 2.96, "RPBE": 2.72}}, "lowest_route_along_[1-21]": {"highest_hop": 4, "migration_barrier_eV": {"r²SCAN": 2.84, "PBEsol": 2.96, "RPBE": 2.72}}}, {"defect": "Te as an interstitial, or on a site beside an interstitial Ir atom", "searched": {"PET-MAD": {"starts": 310, "forms": 131, "paths": 330}, "r²SCAN": {"forms": 11, "paths": 4}}, "forms": [{"form": "A", "Te": {"height_A": 1.17, "neighbours_A": {"O": [2.11, 2.18]}, "next_atom_beyond_those_A": 2.53, "Voronoi_volume_A3": 16.9, "from_the_nearest_Ir_site_A": 2.46, "Bader_charge_e": 1.19}, "host_atoms_well_off_their_sites": 3, "over_the_lowest_form_eV": {"r²SCAN": 0.0}}, {"form": "B", "Te": {"height_A": 1.18, "neighbours_A": {"O": [2.12, 2.21]}, "next_atom_beyond_those_A": 2.48, "Voronoi_volume_A3": 16.2, "from_the_nearest_Ir_site_A": 2.46, "Bader_charge_e": 1.24}, "host_atoms_well_off_their_sites": 2, "over_the_lowest_form_eV": {"r²SCAN": 0.65}}, {"form": "C", "Te": {"height_A": 1.04, "neighbours_A": {"O": [2.02]}, "next_atom_beyond_those_A": 2.43, "Voronoi_volume_A3": 16.0, "from_the_nearest_Ir_site_A": 1.99, "Bader_charge_e": 1.21}, "host_atoms_well_off_their_sites": 3, "over_the_lowest_form_eV": {"r²SCAN": 1.36}}], "lowest_form_over_the_lowest_state_of_Te_here_eV": {"r²SCAN": 0.0, "PBEsol": 0.04, "RPBE": 0.4}, "main_hops": [{"hop": 1, "between_forms": ["C", "B"], "atoms_that_move_A": [["Te", 3.95], ["O", 1.61], ["O", 1.55], ["O", 1.36], ["O", 1.19], ["O", 0.8]], "Te_at_the_top": {"height_A": 0.86, "neighbours_A": {"O": [2.26, 2.35, 2.37, 2.45], "Ir": [2.41, 2.45]}, "next_atom_beyond_those_A": 2.9, "Voronoi_volume_A3": 13.3, "Bader_charge_e": 1.39}, "top_over_its_two_ends_eV": {"r²SCAN": [1.7, 2.42]}, "top_over_the_lowest_form_eV": {"r²SCAN": 3.06}}], "lowest_route_along_[-101]": {"hops_in_a_repeat": 6, "repeat_A": {"[-101]": 6.8, "[1-21]": 7.06}, "highest_hop": 1, "migration_barrier_eV": {"r²SCAN": 3.06, "PBEsol": 2.76, "RPBE": 2.67}}, "lowest_route_along_[1-21]": {"hops_in_a_repeat": 6, "repeat_A": {"[-101]": 6.8, "[1-21]": 7.06}, "highest_hop": 1, "migration_barrier_eV": {"r²SCAN": 3.06, "PBEsol": 2.76, "RPBE": 2.67}}}], "result": {"in the perfect crystal": {"carried_in_r²SCAN_by": "Te in place of Ir, with one Ir vacancy", "activation_energy_eV": {"r²SCAN": 3.57, "PBEsol": 3.92, "RPBE": 3.34}}, "along [-101]": {"carried_in_r²SCAN_by": "Te in place of Ir, with one Ir vacancy", "activation_energy_eV": {"r²SCAN": 2.87, "PBEsol": 2.79, "RPBE": 2.72}}, "along [1-21]": {"carried_in_r²SCAN_by": "Te in place of Ir, with one Ir vacancy", "activation_energy_eV": {"r²SCAN": 2.87, "PBEsol": 2.79, "RPBE": 2.72}}, "segregation_energy_eV_negative_if_bound": {"r²SCAN": -3.33, "PBEsol": -3.21, "RPBE": -3.17}, "easiest_top_over_the_lowest_state_in_the_perfect_crystal_eV": {"r²SCAN": -0.46, "PBEsol": -0.41, "RPBE": -0.45}, "easiest_direction_less_the_perfect_crystal_eV": {"r²SCAN": -0.69, "PBEsol": -1.13, "RPBE": -0.62}, "agreement": "The methods agree on the sign. In r²SCAN, PBEsol and RPBE the activation energy is lower along the interface. They span 0.51 eV, or 45% of the largest.", "with_the_segregation_energy_counted": {"about": "That difference plus the segregation energy is the change in the activation energy of the flux of Te, while it's dilute and in equilibrium with the perfect crystal. A strongly bound one soon fills its sites, and then gains less.", "easiest_direction_less_the_perfect_crystal_eV": {"r²SCAN": -4.03, "PBEsol": -4.34, "RPBE": -3.79}, "agreement": "The methods agree on the sign. In r²SCAN, PBEsol and RPBE that flux has a lower activation energy along the interface. They span 0.55 eV, or 13% of the largest."}, "log10_rates": {"about": "The common logarithm of (kT/h) exp(−E/kT), per second, with that activation energy as E. The prefactor is assumed, and entropies and correlation are left out, so it may be off by a few powers of ten.", "at_100_C": {"easiest direction": {"r²SCAN": -25.9, "PBEsol": -24.8, "RPBE": -23.8, "spread": 2.1}, "perfect crystal": {"r²SCAN": -35.3, "PBEsol": -40.1, "RPBE": -32.2, "spread": 7.9}}, "at_400_C": {"easiest direction": {"r²SCAN": -8.3, "PBEsol": -7.7, "RPBE": -7.2, "spread": 1.1}, "perfect crystal": {"r²SCAN": -13.6, "PBEsol": -16.2, "RPBE": -11.9, "spread": 4.3}}}}, "structures": {"of": "Te in place of Ir, with one Ir vacancy, at the interface, relaxed in r²SCAN", "cell_A": [[9.5154, 2.3545, 0.0], [-6.7967, 7.0634, 0.0], [0.8996, 0.0481, 23.8872]], "interface_at_z_A": 11.94, "symbols": "Si Si Si Si O O O O O O O O Ir Ir Ir Ir Ir Ir Ir Ir Ir Ir Ir Ir Ir O O O O O O O O Si Si Si Si O O O O O O O O Si Si Si Si O O O O O O O O Si Si Si Si O O O O O O O O Si Si Si Si O O O O O O O O Ir Ir Ir Ir Ir Ir Ir Ir Ir Ir Ir Ir Ir Ir Ir Ir Ir Ir Ir Ir Ir Ir Ir Ir Ir Ir Ir Ir Ir Ir Ir Ir Ir Ir Ir Ir Ir Ir Ir Ir Ir Ir Ir Ir Ir Ir Ir Ir Ir Ir Ir Ir Ir Ir Ir Ir Ir Ir Ir Ir Ir Ir Ir Te", "lowest_form_A": [[6.92, 3.02, 21.11], [3.66, 5.94, 20.97], [1.98, 1.24, 21.06], [-1.11, 5.53, 21.12], [6.95, 1.86, 22.28], [3.87, 4.54, 21.79], [-5.1, 6.9, 21.82], [-1.07, 4.18, 21.99], [-1.36, 6.79, 22.16], [1.69, 2.42, 22.22], [2.85, 6.95, 21.95], [6.92, 4.42, 21.89], [-5.23, 6.78, 23.82], [-0.68, 2.0, 0.01], [-2.09, 4.31, 0.05], [-2.53, 6.75, 23.87], [1.99, 2.03, 0.01], [0.62, 4.4, 0.06], [-0.79, 6.67, 0.04], [4.71, 2.02, 0.02], [4.2, 4.46, 23.78], [2.86, 6.81, 23.87], [7.37, 2.01, 0.01], [6.94, 4.45, 23.86], [4.71, 6.74, 0.04], [-2.14, 7.62, 13.0], [1.9, 5.1, 12.95], [0.5, -0.17, 12.44], [6.03, 5.26, 12.83], [0.64, 7.44, 13.0], [3.35, 2.84, 12.98], [5.48, 7.81, 12.9], [-0.61, 2.26, 12.54], [0.97, 6.08, 13.84], [4.29, 1.87, 13.88], [5.64, 6.52, 13.86], [-0.14, 0.96, 13.47], [5.6, 2.71, 14.34], [1.8, 6.45, 15.18], [1.04, 1.52, 14.41], [-2.81, 4.62, 14.98], [-0.36, 5.26, 14.27], [3.54, 1.4, 15.22], [4.32, 6.0, 14.6], [8.18, 2.8, 14.4], [6.85, 2.82, 15.35], [3.2, 5.9, 15.76], [2.01, 1.2, 15.66], [-1.36, 5.06, 15.52], [6.82, 1.59, 16.39], [3.02, 4.39, 16.29], [-5.04, 6.74, 16.12], [-0.96, 3.81, 16.47], [-1.36, 6.39, 16.43], [1.72, 2.18, 16.9], [3.62, 6.81, 17.01], [6.8, 4.2, 16.21], [-0.58, 7.49, 17.34], [2.41, 3.51, 17.52], [4.02, 8.3, 17.45], [7.55, 5.17, 17.27], [-1.65, 8.05, 18.41], [1.26, 4.3, 18.33], [2.78, 9.05, 18.14], [6.47, 5.96, 18.18], [0.68, 6.84, 18.11], [3.63, 3.12, 18.5], [-4.29, 5.88, 18.52], [-1.05, 1.98, 18.27], [1.25, 5.72, 19.12], [4.46, 2.07, 19.39], [-3.49, 4.71, 19.29], [9.21, 3.21, 19.11], [5.64, 2.86, 20.17], [2.77, 5.92, 19.62], [1.0, 1.5, 19.81], [-2.21, 5.43, 19.96], [0.33, 5.72, 20.44], [3.49, 1.37, 20.49], [5.13, 6.44, 20.48], [8.24, 2.68, 20.27], [-4.82, 5.98, 2.14], [0.62, 1.25, 2.19], [-0.74, 3.6, 2.2], [-2.12, 5.94, 2.21], [3.33, 1.27, 2.15], [1.99, 3.62, 2.19], [0.62, 5.98, 2.13], [-0.75, 8.32, 2.24], [4.67, 3.62, 2.12], [3.32, 5.96, 2.16], [1.98, 8.33, 2.12], [7.41, 3.62, 2.12], [6.03, 5.95, 2.18], [-3.48, 5.19, 4.4], [-4.84, 7.52, 4.38], [0.61, 2.82, 4.4], [-0.76, 5.18, 4.39], [-2.11, 7.54, 4.42], [3.32, 2.82, 4.38], [1.98, 5.19, 4.41], [0.61, 7.53, 4.38], [6.04, 2.82, 4.4], [4.69, 5.17, 4.4], [3.33, 7.52, 4.4], [8.76, 2.82, 4.37], [-2.12, 2.82, 4.36], [-2.13, 4.38, 6.64], [-3.48, 6.76, 6.64], [1.97, 2.05, 6.62], [0.6, 4.4, 6.61], [-0.76, 6.75, 6.6], [4.68, 2.06, 6.62], [3.32, 4.4, 6.6], [1.95, 6.75, 6.62], [7.39, 2.06, 6.65], [6.03, 4.4, 6.62], [4.67, 6.76, 6.63], [-6.21, 6.76, 6.61], [-0.75, 2.05, 6.62], [-0.79, 3.6, 8.84], [-2.14, 5.99, 8.84], [3.29, 1.27, 8.9], [1.94, 3.63, 8.87], [0.6, 5.97, 8.83], [-0.78, 8.3, 8.85], [4.63, 3.62, 8.82], [3.31, 5.98, 8.91], [1.92, 8.35, 8.86], [7.4, 3.63, 8.84], [6.04, 5.98, 8.86], [-4.89, 5.99, 8.8], [0.57, 1.26, 8.81], [0.58, 2.85, 10.96], [-0.8, 5.21, 10.96], [-2.19, 7.52, 11.04], [3.26, 2.83, 11.04], [1.96, 5.18, 11.01], [0.57, 7.46, 11.03], [4.68, 5.32, 11.04], [3.23, 7.6, 10.98], [-2.13, 2.98, 11.18], [-3.55, 5.28, 10.99], [1.83, 0.51, 10.96], [6.22, 2.84, 11.11]], "top_of_the_easiest_route_A": [[6.92, 3.02, 21.11], [3.66, 5.94, 20.97], [1.98, 1.24, 21.06], [-1.11, 5.53, 21.12], [6.95, 1.86, 22.28], [3.87, 4.54, 21.79], [-5.1, 6.9, 21.82], [-1.07, 4.18, 21.99], [-1.36, 6.79, 22.16], [1.69, 2.42, 22.22], [2.85, 6.95, 21.95], [6.92, 4.42, 21.89], [-5.23, 6.78, 23.82], [-0.68, 2.0, 0.01], [-2.09, 4.31, 0.05], [-2.53, 6.75, 23.87], [1.99, 2.03, 0.01], [0.62, 4.4, 0.06], [-0.79, 6.67, 0.04], [4.71, 2.02, 0.02], [4.2, 4.46, 23.78], [2.86, 6.81, 23.87], [7.37, 2.01, 0.01], [6.94, 4.45, 23.86], [4.71, 6.74, 0.04], [-2.13, 7.54, 12.96], [2.06, 5.26, 13.02], [-0.05, 0.11, 12.68], [5.3, 5.15, 12.94], [0.65, 7.48, 13.01], [3.34, 2.75, 12.9], [4.92, 7.7, 12.63], [-1.44, 2.31, 13.01], [0.98, 6.14, 13.86], [4.23, 1.78, 13.84], [5.3, 6.55, 13.77], [-0.61, 1.14, 13.8], [5.46, 2.63, 14.45], [1.63, 6.48, 15.3], [0.7, 1.69, 14.61], [-2.9, 4.78, 14.5], [-0.36, 5.25, 14.2], [3.31, 1.29, 15.06], [4.2, 6.32, 14.89], [8.03, 2.75, 14.9], [6.58, 2.76, 15.6], [3.04, 6.01, 15.94], [1.83, 1.2, 15.66], [-1.52, 5.01, 15.31], [6.53, 1.5, 16.56], [2.96, 4.46, 16.38], [-5.18, 6.73, 16.13], [-1.28, 3.68, 16.2], [-1.52, 6.25, 16.38], [1.75, 2.16, 16.95], [3.37, 6.9, 17.23], [6.44, 4.12, 16.48], [-0.77, 7.29, 17.38], [2.43, 3.48, 17.57], [3.89, 8.39, 17.52], [7.36, 5.19, 17.28], [-1.81, 7.83, 18.5], [1.26, 4.21, 18.42], [2.67, 9.23, 18.12], [6.36, 6.13, 18.14], [0.54, 6.67, 18.1], [3.68, 3.07, 18.5], [-4.42, 5.99, 18.6], [-1.13, 2.17, 18.32], [1.22, 5.65, 19.15], [4.46, 2.0, 19.41], [-3.56, 4.82, 19.31], [9.17, 3.38, 19.12], [5.68, 2.77, 20.12], [2.75, 5.89, 19.63], [1.01, 1.56, 19.81], [-2.23, 5.45, 19.97], [0.34, 5.71, 20.48], [3.49, 1.39, 20.55], [5.11, 6.47, 20.49], [8.27, 2.78, 20.3], [-4.8, 5.97, 2.13], [0.65, 1.23, 2.19], [-0.72, 3.59, 2.2], [-2.09, 5.94, 2.21], [3.36, 1.26, 2.14], [2.03, 3.62, 2.18], [0.64, 5.97, 2.13], [-0.72, 8.31, 2.23], [4.71, 3.62, 2.13], [3.35, 5.96, 2.15], [2.01, 8.32, 2.12], [7.44, 3.61, 2.11], [6.06, 5.94, 2.17], [-3.41, 5.17, 4.4], [-4.77, 7.51, 4.37], [0.68, 2.82, 4.38], [-0.7, 5.16, 4.37], [-2.05, 7.52, 4.41], [3.39, 2.81, 4.36], [2.04, 5.18, 4.39], [0.67, 7.51, 4.38], [6.1, 2.79, 4.41], [4.74, 5.16, 4.43], [3.39, 7.52, 4.41], [8.82, 2.81, 4.36], [-2.06, 2.81, 4.35], [-2.04, 4.38, 6.61], [-3.4, 6.73, 6.64], [2.05, 2.04, 6.59], [0.68, 4.39, 6.6], [-0.66, 6.75, 6.61], [4.76, 2.03, 6.61], [3.41, 4.38, 6.63], [2.05, 6.74, 6.63], [7.49, 2.03, 6.62], [6.13, 4.39, 6.6], [4.76, 6.74, 6.62], [-6.12, 6.74, 6.6], [-0.7, 2.04, 6.56], [-0.64, 3.59, 8.77], [-2.04, 5.97, 8.84], [3.42, 1.26, 8.84], [2.07, 3.59, 8.83], [0.74, 5.95, 8.83], [-0.63, 8.28, 8.86], [4.79, 3.59, 8.82], [3.46, 5.92, 8.88], [2.1, 8.32, 8.94], [7.52, 3.6, 8.8], [6.18, 5.95, 8.86], [-4.76, 6.02, 8.87], [0.69, 1.32, 8.7], [-0.64, 5.15, 10.95], [-2.0, 7.5, 11.01], [3.47, 2.78, 10.96], [2.1, 5.21, 11.02], [0.68, 7.51, 11.04], [6.19, 2.79, 10.91], [4.92, 5.11, 11.01], [3.53, 7.42, 11.02], [-1.87, 2.7, 11.01], [-3.3, 5.1, 10.98], [0.75, 0.52, 10.95], [0.78, 3.06, 11.9]]}, "notes_on_the_results": {"doubts": ["For Te as an interstitial, or on a site beside an interstitial Ir atom, at the interface: in this narrow cell it can travel through its periodic image, by a closed row of displaced atoms or by leaving a part of itself behind, which is no lone defect's route. Such forms, and the hops whose proposed paths do so, were set aside. ", "For Te as an interstitial, or on a site beside an interstitial Ir atom, at the interface: its highest hop along [-101] moves 6 atoms at once, by 10.5 Å in all, in a cell only 9.8 Å wide, so its barrier may depend on that width.", "For Te as an interstitial, or on a site beside an interstitial Ir atom, at the interface: its highest hop along [1-21] moves 6 atoms at once, by 10.5 Å in all, in a cell only 9.8 Å wide, so its barrier may depend on that width."]}, "run_times": ["search for forms and paths on the learned potential PET-MAD, 35 runs (107 to 147 atoms): 2 to 5,166 s each on 8 vCPUs (AMD EPYC, Intel Xeon).", "search for forms and paths on the learned potential PET-MAD, 3 runs (145 to 147 atoms): 1,855 to 9,108 s each on 16 vCPUs (AMD EPYC, Intel Xeon).", "force constants on the learned potential PET-MAD, from which DFT's optimiser starts, 26 runs (145 to 147 atoms): 42 to 368 s each on 8 vCPUs (AMD EPYC, Intel Xeon).", "r²SCAN relaxations of forms, paths and saddles in the DFT code, 37 runs (145 to 147 atoms): 13 to 488 s each on one H100.", "r²SCAN single point, with a search for lower electronic states, in the DFT code, 20 runs (107 to 147 atoms): 42 to 77 s each on one H100.", "PBEsol stresses of the perfect crystal, for its lattice, in the DFT code (1 atoms): 5 s on 16 vCPUs (AMD EPYC).", "PBEsol single point, with a search for lower electronic states, in the DFT code, 9 runs (107 to 147 atoms): 24 to 31 s each on one H100.", "RPBE stresses of the perfect crystal, for its lattice, in the DFT code (1 atoms): 5 s on 16 vCPUs (AMD EPYC).", "RPBE single point, with a search for lower electronic states, in the DFT code, 9 runs (107 to 147 atoms): 25 to 33 s each on one H100.", "r²SCAN single point, with a search for lower electronic states, in the DFT code, 2 runs (108 to 146 atoms): 48 to 49 s each on one H200.", "PBEsol single point, with a search for lower electronic states, in the DFT code, 2 runs (108 to 146 atoms): 22 s each on one H200.", "RPBE single point, with a search for lower electronic states, in the DFT code, 2 runs (108 to 146 atoms): 22 to 29 s each on one H200.", "r²SCAN relaxations of forms, paths and saddles in the DFT code, 5 runs (107 to 108 atoms): 413 to 1,141 s each on 8 vCPUs (AMD EPYC 9755)."]}